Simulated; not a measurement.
{"formula": "Hf2Mo3Cr", "space_group": "R-3m", "property": "orbital make-up of the electronic states", "method": {"name": "r²SCAN, with Löwdin's projections of the states", "program": "our DFT code", "known_error": "In our tests on 61 crystals, our DFT code and VASP agreed within 0.05 eV on a centre and 1 point on a share nine times in ten, but another choice of orbitals often changes a share by 10 to 60% of itself, and typically moves a centre by 0.1 eV, or by 0.3 for an early metal's d and 0.7 for a metal's p."}, "notes": ["Our DFT code projects the states on free atoms' orbitals, made orthogonal by Löwdin's method, and our own script averages over energy, so counts and shares are approximate.", "A shell's centre is the mean energy of the middle 80% of its filled states, over all its element's atoms, and its marks are the means around their 10% and 90% points. Its count includes its share of the bonds, so a formally empty shell has one too.", "Energies are from the Fermi level, and states are counted down to −17 eV. A shell may have gaps between its marks, so its centre is a mean and needn't be a level. Weight in a distant band can pull a mark far out, and the centre too.", "Densities of states are of both spins, and are converged to about 5%, except beside narrow peaks and in dips. Those at the Fermi level are averaged over about 0.1 eV, so beside a steep edge they take in its tail.", "The rest of the states lies in shells that aren't named, such as most elements' outer s, or in no orbital, as between the atoms. Most metals' empty p shells aren't projected on, so their neighbours' counts and shares take in part of that weight.", "These states are calculated without spin–orbit coupling, which would split Hf 5d.", "The remaining notes are on the crystal's structure and ground state.", "r²SCAN puts the magnetic metals Cr, Fe and Co too low in energy beside many of their compounds, so one that has been made can seem unstable, most of all where that element is among its competing phases.", "r²SCAN can give a metal moments that are too large, or that the real one lacks, and can choose the wrong order."], "structure": {"cell": {"a": 5.24, "c": 13.083}, "sites": [["Hf", "6c", 0, 0, 0.3749], ["Mo", "9d", 0.5, 0, 0.5], ["Cr", "3a", 0, 0, 0]], "relaxed_in": "r²SCAN", "starting_structure": "a calculated one from the Alexandria database"}, "values": {"filled_shells": {"Hf 5d": {"electrons_per_atom": 2.9, "centre_eV": -1.72, "lower_mark_eV": -3.8, "upper_mark_eV": -0.4}, "Mo 4d": {"electrons_per_atom": 5.3, "centre_eV": -2.28, "lower_mark_eV": -4.1, "upper_mark_eV": -0.8}, "Cr 3d": {"electrons_per_atom": 5.0, "centre_eV": -1.75, "lower_mark_eV": -3.5, "upper_mark_eV": -0.6}}, "states_at_the_fermi_level_per_eV_per_atom": 0.58, "mean_states_per_eV_per_atom_in_ranges_from_the_fermi_level": {"−1.5 to 0 eV": 1.23, "−0.3 to 0 eV": 0.69, "0 to 0.3 eV": 0.5, "0 to 1.5 eV": 0.83}, "shares_at_the_fermi_level_percent": {"Mo 4d": 40, "Hf 5d": 27, "Cr 3d": 20, "the rest": 14}, "states_at_the_fermi_level_per_eV_per_atom_of_its_element": {"Hf 5d": 0.46, "Mo 4d": 0.46, "Cr 3d": 0.69}}, "ground_state": {"method": "r²SCAN", "program": "our DFT code", "energy_above_hull_meV_per_atom": 31, "magnetic_order": "antiferromagnetic"}, "notes_on_the_results": {"notes": ["Within 1.5 eV of the Fermi level the density of states, per eV and atom and averaged over about 0.1 eV, is highest (1.87) at −0.95 eV. It stays above half of that from −2.63 to −0.43 eV, which reaches beyond those 1.5 eV. Within 1.5 eV of the Fermi level it is lowest (0.43) at +0.35 eV."]}, "run_times": {"this_property": ["Our DFT code, r²SCAN single point with density of states (12 atoms, 8×8×8 k-mesh, 15×15×15 k-mesh for the density of states, spin-polarised): 63 s on 16 vCPUs (AMD EPYC)."]}}